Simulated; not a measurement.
{"material": "amorphous SiO₂/largely crystalline HfO₂ with an oxide layer of 75% Ga and 25% Ba", "family": "dipole layers between amorphous silica and largely crystalline hafnia", "design": {"dopant": "Ga", "codopant": "Ba", "share": 25}, "added_cations_1e14_per_cm2": {"Ba": 1.81, "Ga": 5.44}, "method": "Learned potentials made this structure. NEP89 quenched the two films, and PET-MAD relaxed them, and then, with every mass set to 25 u, melted the middle of the stack at 5000 K, held it at 3200 K for 4.5 ps, cooled it to 1400 K in 9 ps and then to 100 K, and relaxed it. r²SCAN at 500 eV (PAW, Γ point, dipole correction) then relaxed it for up to 12 steps, towards 0.12 eV/Å. Atoms tagged 0 stayed where the potentials put them, and those tagged 2 moved as one body. The undoped stacks' and crystalline oxides' values were calculated beforehand in the DFT code, with the same PAW files. A threshold shift is the vacuum step of a blank, which is the same stack with a layer of HfO₂, less this stack's.", "check_against_measurements": "This method missed its check: for six elements, differences between mean shifts were 0.32 V off, where 0.25 was allowed and predicting no change gives 0.44. That supports a large change's direction, and not its size. The other quantities are unchecked. No measured shift was compared for Ba. No measured shift was compared for Ga.", "limits": "There is no silicon channel, gate metal or fixed charge, and the layer was put at the interface by hand. The potentials have no explicit long-range electrostatics. PET-MAD's energies favour large dipoles more than r²SCAN's do, so it probably exaggerates differences between layers. The slab's free faces can set its gap. The melt's height is fixed by an assumed volume for each oxide, which the added thickness mostly repeats.", "note": "This is one small glass. Its step scatters from glass to glass by 0.6 to 1.2 V, depending on the layer, so only the mean of many is a prediction. A state's shares are as the DFT code divides it among the atoms, and another division would give other shares.", "zero_of_the_shifts": "The blank only adds HfO₂ to HfO₂, which should shift nothing, yet its vacuum step lies 0.26 ± 0.05 V from that of the stack with no layer, for an unknown cause. So the zero of these shifts is unsure by about that much, and those from the blank were mostly more negative than the measured ones.", "threshold_shift_of_all_cells_V": {"mean": -0.39, "standard_error": 0.079, "cells": 128, "mean_from_the_stack_with_no_layer": -0.126}, "r2SCAN": {"vacuum_step_hafnia_less_silica_eV": -1.463, "slab_gap_eV": 3.046, "highest_filled_state_shares": {"O": 0.93, "Si": 0.04, "Hf": 0.0, "Ga": 0.0, "Ba": 0.03}, "lowest_empty_state_shares": {"O": 0.54, "Si": 0.02, "Hf": 0.13, "Ga": 0.31, "Ba": 0.01}, "threshold_shift_V": 0.436, "largest_force_left_eV_per_angstrom": 0.06, "dopants": {"Ba": {"effective_coordination_number": 4.87, "oxygen_bond_angstrom": 2.658, "share_of_its_oxygens_on_Si": 0.73, "share_of_its_oxygens_on_Hf": 0.27}, "Ga": {"effective_coordination_number": 4.04, "oxygen_bond_angstrom": 1.865, "share_of_its_oxygens_on_Si": 0.33, "share_of_its_oxygens_on_Hf": 0.61}}, "Si_O_Si_bridges": 43, "oxygens_on_one_Si": 10, "O_O_bonds": 0}, "structure_from_the_learned_potentials": {"cell_angstrom": [10.5, 10.5, 29.0], "elements": "O Si O Si O O O O O O Si O Si O O O O Si O Si O O O Si O O Si O O O O Si Si Si O O Si O Si O O O O O O O Si Si Si O Si O Si Si O Si O O O O Si O Si Si O O O O O O Si O O Hf O O O O O O O Hf O O Hf O O Hf Hf Hf Hf O O O O O Hf O O O O O Hf O Hf Hf Hf O Hf O Hf Hf O O O Hf O Hf Hf O O O O Hf O O O O O O Hf O O Hf O O Hf O O Hf Hf O O O Ga O O Ba O Ga O Ga Ga O O O O Ga Ga O O O Ba", "tags": "1000110001011011010110111001100111110001110011100010011110000100000001001121121222111222111222112121122121211221121121122122122221122211211222111111111111111111111", "positions_angstrom": [[1.289, 3.464, 10.05], [8.499, 0.38, 6.517], [6.005, 5.307, 8.109], [9.253, 5.872, 7.052], [3.601, 1.407, 11.226], [7.12, 3.889, 9.911], [2.183, 1.842, 8.298], [8.112, 10.235, 7.96], [0.698, 2.908, 6.378], [6.513, 9.06, 9.543], [9.8, 2.844, 7.225], [8.062, 4.539, 12.425], [1.021, 2.003, 9.41], [5.594, 0.103, 7.491], [2.827, 5.151, 11.407], [6.402, 10.491, 18.26], [1.512, 9.627, 7.966], [5.079, 1.947, 10.771], [10.091, 1.973, 8.561], [9.505, 6.785, 9.874], [4.659, 3.411, 10.074], [7.318, 10.379, 5.505], [6.075, 1.061, 9.819], [4.267, 5.657, 12.09], [5.819, 2.198, 12.188], [7.854, 5.862, 6.22], [1.434, 7.113, 6.203], [5.751, 10.188, 13.902], [2.764, 8.165, 9.914], [1.994, 0.681, 5.937], [9.397, 4.352, 7.591], [10.362, 7.977, 12.304], [2.271, 0.674, 11.782], [1.273, 4.784, 10.946], [8.139, 6.24, 10.574], [2.838, 9.657, 11.989], [5.011, 2.874, 6.302], [5.503, 6.865, 6.002], [4.252, 7.87, 6.01], [10.108, 9.23, 13.249], [1.407, 7.508, 12.167], [1.148, 0.883, 10.585], [9.069, 6.907, 8.316], [4.816, 9.271, 5.294], [9.755, 8.143, 10.777], [4.018, 7.3, 12.092], [7.242, 4.993, 11.073], [2.5, 8.381, 8.358], [2.096, 2.129, 6.693], [8.59, 2.023, 6.495], [2.746, 8.145, 11.521], [5.71, 4.23, 5.721], [5.738, 3.947, 8.986], [9.542, 5.017, 12.994], [6.885, 7.958, 14.563], [6.337, 9.319, 15.182], [0.35, 5.879, 10.121], [1.685, 7.072, 7.822], [0.053, 6.23, 6.084], [9.991, 10.393, 6.211], [1.025, 9.971, 6.436], [4.703, 5.065, 13.511], [6.66, 10.376, 8.673], [6.28, 5.552, 6.508], [3.852, 8.416, 7.477], [5.303, 1.534, 5.42], [3.381, 3.003, 6.268], [5.571, 2.79, 7.847], [1.128, 8.597, 5.608], [1.628, 1.022, 13.215], [5.718, 0.02, 5.868], [2.946, 6.941, 5.517], [0.921, 2.644, 19.342], [4.456, 9.485, 18.111], [6.385, 9.276, 21.886], [9.749, 1.45, 14.621], [2.868, 5.427, 18.19], [6.383, 4.029, 21.888], [8.111, 0.173, 20.131], [8.136, 3.703, 23.698], [8.135, 8.954, 23.699], [4.633, 5.143, 22.181], [1.064, 5.388, 19.968], [1.159, 0.198, 20.008], [9.868, 1.336, 19.627], [9.884, 9.277, 21.883], [1.142, 1.26, 23.646], [8.134, 10.392, 22.173], [1.24, 4.236, 18.22], [2.857, 1.454, 19.528], [7.919, 4.128, 17.947], [9.887, 1.302, 21.692], [4.636, 1.26, 23.645], [2.881, 4.03, 21.888], [9.712, 10.448, 18.132], [1.09, 7.928, 19.801], [4.635, 10.39, 22.174], [4.594, 2.689, 19.875], [1.132, 3.7, 23.706], [2.848, 0.228, 17.933], [10.308, 7.717, 17.677], [6.384, 6.553, 21.696], [2.884, 7.806, 23.278], [6.297, 5.46, 18.173], [2.884, 2.554, 23.273], [4.634, 4.189, 18.465], [9.884, 2.556, 23.274], [2.818, 8.2, 17.921], [1.057, 9.297, 17.816], [1.13, 8.954, 23.7], [1.134, 5.141, 22.181], [9.962, 6.715, 19.42], [4.827, 7.95, 19.419], [2.887, 1.307, 21.686], [8.006, 7.923, 19.037], [2.848, 6.933, 19.546], [4.63, 3.701, 23.702], [6.434, 6.721, 19.659], [5.796, 4.145, 14.972], [9.887, 4.026, 21.887], [8.127, 1.264, 23.643], [8.272, 2.628, 19.412], [1.14, 6.513, 23.65], [1.133, 10.393, 22.173], [9.868, 5.056, 17.933], [2.889, 6.556, 21.694], [2.883, 9.281, 21.891], [9.884, 6.552, 21.696], [8.136, 6.512, 23.651], [1.315, 3.528, 16.134], [6.352, 1.558, 19.56], [6.382, 1.303, 21.687], [4.635, 8.95, 23.699], [6.385, 7.804, 23.278], [9.579, 6.672, 12.974], [6.737, 2.306, 14.818], [9.884, 7.809, 23.275], [3.018, 2.864, 17.912], [8.178, 5.471, 19.976], [6.382, 2.555, 23.271], [8.136, 5.142, 22.178], [4.634, 6.51, 23.656], [7.652, 10.122, 15.871], [0.906, 9.748, 15.891], [5.402, 1.44, 13.781], [6.23, 2.894, 17.97], [8.924, 2.673, 16.731], [8.934, 7.056, 15.638], [4.623, 5.474, 20.098], [10.196, 3.09, 15.391], [7.316, 4.82, 15.987], [8.051, 9.673, 18.5], [8.121, 1.361, 15.617], [0.341, 4.442, 12.235], [5.192, 9.143, 16.312], [4.425, 4.342, 16.349], [4.104, 2.419, 14.64], [0.484, 0.034, 14.298], [3.107, 2.999, 16.014], [4.525, 0.17, 19.969], [9.678, 4.603, 14.525], [5.732, 5.622, 11.278], [6.598, 8.526, 11.831]]}, "structure_after_r2SCAN": {"cell_angstrom": [10.5, 10.5, 29.0], "elements": "O Si O Si O O O O O O Si O Si O O O O Si O Si O O O Si O O Si O O O O Si Si Si O O Si O Si O O O O O O O Si Si Si O Si O Si Si O Si O O O O Si O Si Si O O O O O O Si O O Hf O O O O O O O Hf O O Hf O O Hf Hf Hf Hf O O O O O Hf O O O O O Hf O Hf Hf Hf O Hf O Hf Hf O O O Hf O Hf Hf O O O O Hf O O O O O O Hf O O Hf O O Hf O O Hf Hf O O O Ga O O Ba O Ga O Ga Ga O O O O Ga Ga O O O Ba", "tags": "1000110001011011010110111001100111110001110011100010011110000100000001001121121222111222111222112121122121211221121121122122122221122211211222111111111111111111111", "positions_angstrom": [[1.244, 3.459, 10.085], [8.499, 0.38, 6.517], [6.005, 5.307, 8.109], [9.253, 5.872, 7.052], [3.555, 1.43, 11.174], [7.12, 3.919, 9.897], [2.183, 1.842, 8.298], [8.112, 10.235, 7.96], [0.698, 2.908, 6.378], [6.504, 9.059, 9.534], [9.8, 2.844, 7.225], [8.036, 4.608, 12.341], [1.012, 2.006, 9.405], [5.594, 0.103, 7.491], [2.788, 5.207, 11.336], [5.963, 11.05, 17.994], [1.512, 9.627, 7.966], [5.049, 1.954, 10.761], [10.091, 1.973, 8.561], [9.489, 6.833, 9.863], [4.649, 3.425, 10.063], [7.318, 10.379, 5.505], [6.06, 1.064, 9.825], [4.232, 5.7, 12.006], [5.749, 2.222, 12.188], [7.854, 5.862, 6.22], [1.434, 7.113, 6.203], [5.63, 10.327, 13.921], [2.756, 8.202, 9.919], [1.994, 0.681, 5.937], [9.397, 4.352, 7.591], [10.321, 8.095, 12.223], [2.229, 0.712, 11.753], [1.229, 4.811, 10.938], [8.097, 6.332, 10.537], [2.808, 9.708, 12.015], [5.011, 2.874, 6.302], [5.503, 6.865, 6.002], [4.252, 7.87, 6.01], [10.031, 9.359, 13.146], [1.36, 7.591, 12.159], [1.117, 0.86, 10.548], [9.069, 6.907, 8.316], [4.816, 9.271, 5.294], [9.771, 8.228, 10.679], [3.983, 7.34, 12.084], [7.21, 5.072, 11.014], [2.5, 8.381, 8.358], [2.096, 2.129, 6.693], [8.59, 2.023, 6.495], [2.717, 8.2, 11.528], [5.71, 4.23, 5.721], [5.738, 3.947, 8.986], [9.472, 5.149, 12.928], [6.753, 8.118, 14.546], [6.147, 9.434, 15.194], [0.31, 5.895, 10.106], [1.685, 7.072, 7.822], [0.053, 6.23, 6.084], [9.991, 10.393, 6.211], [1.025, 9.971, 6.436], [4.657, 5.055, 13.4], [6.66, 10.376, 8.673], [6.28, 5.552, 6.508], [3.852, 8.416, 7.477], [5.303, 1.534, 5.42], [3.381, 3.003, 6.268], [5.571, 2.79, 7.847], [1.128, 8.597, 5.608], [1.55, 1.141, 13.149], [5.718, 0.02, 5.868], [2.946, 6.941, 5.517], [0.526, 3.133, 19.145], [4.086, 9.953, 17.928], [5.969, 9.792, 21.639], [9.529, 1.627, 14.576], [2.473, 5.911, 17.943], [5.966, 4.545, 21.64], [7.698, 0.648, 19.848], [7.719, 4.219, 23.451], [7.719, 9.47, 23.452], [4.217, 5.66, 21.934], [0.681, 5.879, 19.734], [0.741, 0.669, 19.719], [9.425, 1.848, 19.351], [9.468, 9.793, 21.635], [0.725, 1.777, 23.398], [7.717, 10.908, 21.925], [0.872, 4.696, 17.997], [2.471, 1.943, 19.302], [7.571, 4.611, 17.797], [9.471, 1.819, 21.444], [4.219, 1.777, 23.398], [2.465, 4.546, 21.641], [9.312, 10.955, 17.877], [0.707, 8.419, 19.628], [4.219, 10.907, 21.926], [4.229, 3.194, 19.66], [0.716, 4.217, 23.458], [2.505, 0.732, 17.699], [9.906, 8.228, 17.547], [5.968, 7.069, 21.449], [2.467, 8.323, 23.03], [5.923, 5.942, 17.941], [2.467, 3.07, 23.026], [4.259, 4.688, 18.241], [9.468, 3.073, 23.026], [2.437, 8.692, 17.76], [0.687, 9.789, 17.772], [0.713, 9.47, 23.452], [0.718, 5.658, 21.933], [9.572, 7.195, 19.223], [4.428, 8.457, 19.258], [2.47, 1.823, 21.438], [7.568, 8.436, 18.797], [2.468, 7.4, 19.325], [4.214, 4.217, 23.454], [6.04, 7.238, 19.406], [5.59, 4.258, 15.001], [9.471, 4.542, 21.639], [7.711, 1.78, 23.396], [7.828, 3.145, 19.285], [0.724, 7.03, 23.402], [0.717, 10.909, 21.925], [9.512, 5.533, 17.702], [2.472, 7.073, 21.446], [2.466, 9.798, 21.644], [9.467, 7.069, 21.448], [7.72, 7.029, 23.404], [1.037, 3.823, 15.959], [5.957, 2.059, 19.326], [5.966, 1.82, 21.44], [4.219, 9.467, 23.452], [5.969, 8.321, 23.03], [9.502, 6.801, 12.853], [6.614, 2.444, 14.834], [9.468, 8.325, 23.028], [2.652, 3.35, 17.764], [7.784, 5.97, 19.734], [5.966, 3.072, 23.024], [7.72, 5.659, 21.931], [4.218, 7.026, 23.408], [7.452, 10.248, 15.983], [0.64, 10.06, 15.808], [5.284, 1.58, 13.812], [5.858, 3.388, 17.7], [8.706, 2.944, 16.738], [8.892, 7.318, 15.474], [4.211, 5.984, 19.853], [9.915, 3.291, 15.328], [7.113, 5.112, 15.847], [7.621, 10.144, 18.114], [7.973, 1.516, 15.674], [0.318, 4.546, 12.265], [4.988, 9.255, 16.294], [4.048, 4.745, 16.133], [4.011, 2.526, 14.773], [0.309, 0.248, 14.188], [2.819, 3.325, 15.868], [4.124, 0.659, 19.755], [9.492, 4.825, 14.479], [5.693, 5.69, 11.196], [6.551, 8.619, 11.846]]}, "run_times": ["melt and quench of 2 cells with the learned potential PET-MAD, 64 runs (163 atoms): 2,168 to 7,586 s each on 4 vCPUs (AMD EPYC, Intel Xeon).", "r²SCAN relaxation, 128 runs (163 atoms): 116 to 710 s each on 16 vCPUs (AMD EPYC, Intel Xeon).", "HSE06 single point, 4 runs (163 atoms): 454 to 679 s each on 16 vCPUs (AMD EPYC)."]}